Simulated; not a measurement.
{"material": "amorphous Sc₀.₆Ti₀.₄O₁.₇ on monolayer MoS₂", "family": "amorphous insulators on monolayer channels", "design": {"channel": "MoS2", "host": "Sc", "guest": "Ti", "share": 0.4, "nitrogen": 0}, "what": "one periodic stack of amorphous Sc₀.₆Ti₀.₄O₁.₇ and monolayer MoS₂, with two interfaces", "formula": "Mo12Sc26Ti17H8O77S24", "method": "A stack is periodic, with one perfect trigonal prismatic sheet of 12 formula units between the two faces of a film of the insulator. The film was melted and quenched alone by the learned potential PET-MAD, with every mass set to 25 u, and four hydrogens on each face, which extra anions balance (two H₂O in an oxide). Restraints kept it within 21 Å, the anions apart, and each hydrogen on an anion near its face. That potential, with D3's dispersion, laid the sheet on the film and set the stack's height. Then r²SCAN+rVV10 relaxed its atoms for up to about eight steps at Γ, and r²SCAN at one other k-point lined up the sheet and the film's middle by the potentials at their atoms. The insulator's edges are medians over 6 cells of the glass alone, which PET-MAD quenched and r²SCAN relaxed. They are from PBE0 with 1/ε∞ of exact exchange, in one snapshot of PET-MAD's zero-point and 300 K vibrations. The sheet is cut from the 2H crystal, as r²SCAN+rVV10 relaxes that. Its edges are the free sheet's in HSE06, each moved as spin–orbit coupling moves r²SCAN's. The code is our DFT code, but for the crystal, the spin–orbit shifts and the glass's ε∞, which are VASP's.", "check_against_measurements": {"summary": "This method failed its check, against 20 barriers for holes by photoemission on MoS₂ and WS₂ of one or more layers. A change of insulator was 1.31 eV off (root mean square), where 0.5 was allowed and predicting no change gives 1.28. The values were 1.0 eV off, and the worst, one each of TiO₂ and ZnO, 2.5 eV. Three changes of channel on silica were 0.95 eV off, against 0.57. Six conduction edges by internal photoemission were from 0.4 eV too low to 1.4 eV too high. These figures are from before hydrogen was tethered to the anions in the melt. The channel's gap, which the barrier for electrons subtracts, is unchecked, as are the density, the permittivity and the bonds.", "properties": {}}, "caveats": ["The barriers rest on the dipoles of the film's faces, which the potential and the assumed amount of hydrogen set, and the standard errors leave that out. The potential feels no long-range field, and nothing keeps a film unpolarised. So a stack's barriers are for the film's middle, between faces whose own can differ by 2 eV. An insulator that is grown on a sheet may meet it quite differently, and its screening of the sheet's gap isn't included.", "A stack has a gap if r²SCAN gives it over 0.3 eV at its one k-point. The others are averaged in, and the mean is unsound if they are the majority.", "By our own rule, a cell is partly crystallised if its cations' strongest Bragg peak is over half a perfect crystal's. Glassy ones have 0.15 to 0.4 of it, and some lie between.", "The hybrid's gaps of these glasses can miss those of real films by about 2 eV either way. Silica's is 9.9 eV against a measured 8.9 (Afanas'ev and Stesmans, 2000).", "The quick quench leaves defects in some films, such as molecules of water, or silicon with under four anions."], "this_stack": {"electron_barrier_ev": 1.648, "hole_barrier_ev": 1.496, "r2scan_gap_at_one_k_point_ev": 2.134}, "mean_of_all_stacks": {"electron_barrier_ev": 1.557, "hole_barrier_ev": 1.588, "percent_with_a_gap": 100.0}, "partly_crystallised": false, "strongest_bragg_peak_of_the_cations": 0.268, "closest_pair_across_without_hydrogen": {"atoms": "S–O", "angstrom": 3.18}, "hydrogens_on_no_anion": 0, "oxygens_with_two_or_more_hydrogens": 1, "quench_ps": 14.7, "structure_from_learned_potential": {"lattice_angstrom": [[11.0, 0.0, 0.0], [-5.5, 9.526, 0.0], [0.0, 0.0, 25.568]], "sites_fractional": [["Mo", 0.1601, 0.6812, 0.0567], ["S", 0.8268, 0.3487, 0.996], ["S", 0.8275, 0.3487, 0.1177], ["Mo", 0.3274, 0.0145, 0.0569], ["S", 0.9936, 0.6809, 0.9961], ["S", 0.9938, 0.6812, 0.1176], ["Mo", 0.1602, 0.1813, 0.0564], ["S", 0.8267, 0.847, 0.9961], ["S", 0.8269, 0.8479, 0.1177], ["Mo", 0.3267, 0.5143, 0.0566], ["S", 0.9931, 0.1812, 0.9956], ["S", 0.9928, 0.1833, 0.1164], ["Mo", 0.4924, 0.8466, 0.0569], ["S", 0.1608, 0.5153, 0.9957], ["S", 0.1601, 0.5147, 0.1173], ["Mo", 0.4934, 0.3477, 0.0568], ["S", 0.1601, 0.0137, 0.9961], ["S", 0.1607, 0.0144, 0.117], ["Mo", 0.6602, 0.6807, 0.0569], ["S", 0.3273, 0.3481, 0.9958], ["S", 0.3264, 0.3479, 0.1174], ["Mo", 0.8272, 0.0142, 0.0567], ["S", 0.4938, 0.6809, 0.9961], ["S", 0.4931, 0.6804, 0.1176], ["Mo", 0.6602, 0.1828, 0.0571], ["S", 0.327, 0.8479, 0.996], ["S", 0.3265, 0.8478, 0.1177], ["Mo", 0.827, 0.5145, 0.0569], ["S", 0.4931, 0.1812, 0.9962], ["S", 0.4932, 0.1819, 0.1178], ["Mo", 0.9931, 0.8468, 0.0568], ["S", 0.6605, 0.5144, 0.9961], ["S", 0.66, 0.5143, 0.1177], ["Mo", 0.9932, 0.349, 0.0562], ["S", 0.6604, 0.0152, 0.997], ["S", 0.6597, 0.0148, 0.1174], ["O", 0.7894, 0.0867, 0.238], ["O", 0.7042, 0.0965, 0.649], ["O", 0.8261, 0.6067, 0.6488], ["Sc", 0.9265, 0.3612, 0.6007], ["Ti", 0.2414, 0.9689, 0.6763], ["Sc", 0.7034, 0.3441, 0.3856], ["Sc", 0.7998, 0.1091, 0.4792], ["O", 0.9862, 0.963, 0.311], ["Ti", 0.5846, 0.5116, 0.4862], ["Sc", 0.0606, 0.6328, 0.7132], ["O", 0.8576, 0.2838, 0.5273], ["O", 0.9125, 0.4388, 0.4144], ["Ti", 0.4962, 0.6132, 0.6076], ["Ti", 0.2487, 0.3286, 0.3384], ["O", 0.4708, 0.6898, 0.7874], ["Ti", 0.2299, 0.9013, 0.4935], ["O", 0.0953, 0.7708, 0.6447], ["O", 0.9773, 0.5732, 0.5658], ["O", 0.9094, 0.4236, 0.6939], ["O", 0.047, 0.2201, 0.3211], ["Sc", 0.3048, 0.5688, 0.4189], ["O", 0.9349, 0.1828, 0.4153], ["Ti", 0.9279, 0.8205, 0.7689], ["Ti", 0.5667, 0.1947, 0.6365], ["O", 0.0511, 0.7591, 0.4728], ["O", 0.4094, 0.4284, 0.3038], ["O", 0.2662, 0.1637, 0.3171], ["Sc", 0.5942, 0.6593, 0.7392], ["O", 0.4413, 0.9166, 0.7965], ["O", 0.4293, 0.5489, 0.4779], ["Sc", 0.2531, 0.4681, 0.5325], ["O", 0.6193, 0.5704, 0.5753], ["O", 0.2117, 0.0365, 0.5234], ["Sc", 0.5028, 0.0062, 0.4114], ["O", 0.2873, 0.8299, 0.5497], ["O", 0.4111, 0.0038, 0.6507], ["Ti", 0.9569, 0.0304, 0.3758], ["O", 0.1944, 0.5668, 0.7236], ["O", 0.4596, 0.277, 0.6381], ["Ti", 0.1806, 0.6963, 0.5987], ["Sc", 0.797, 0.2143, 0.717], ["Ti", 0.7381, 0.9484, 0.673], ["O", 0.6903, 0.736, 0.3132], ["O", 0.2118, 0.2733, 0.5167], ["Sc", 0.2202, 0.4522, 0.6667], ["Sc", 0.9822, 0.5391, 0.4841], ["Ti", 0.9447, 0.0797, 0.2724], ["O", 0.8961, 0.9682, 0.625], ["O", 0.448, 0.5921, 0.6784], ["O", 0.9034, 0.6419, 0.7539], ["O", 0.8784, 0.0769, 0.7175], ["O", 0.477, 0.3187, 0.5094], ["Sc", 0.657, 0.103, 0.2981], ["O", 0.649, 0.9346, 0.4307], ["Sc", 0.4873, 0.905, 0.5912], ["Ti", 0.92, 0.8111, 0.6478], ["O", 0.3394, 0.0178, 0.4423], ["Sc", 0.4061, 0.2999, 0.718], ["O", 0.1694, 0.4586, 0.3601], ["O", 0.6277, 0.9325, 0.5272], ["O", 0.7261, 0.361, 0.5999], ["O", 0.6233, 0.4822, 0.4208], ["O", 0.5059, 0.6686, 0.3856], ["Sc", 0.4819, 0.2456, 0.2972], ["Sc", 0.6517, 0.2719, 0.5211], ["O", 0.8205, 0.2823, 0.3339], ["O", 0.3261, 0.7429, 0.6416], ["O", 0.7927, 0.0143, 0.3292], ["O", 0.2241, 0.8246, 0.7328], ["Sc", 0.0572, 0.1299, 0.6742], ["O", 0.8968, 0.0027, 0.5055], ["O", 0.3666, 0.3155, 0.8028], ["O", 0.4294, 0.1329, 0.8353], ["Sc", 0.5792, 0.5468, 0.3491], ["O", 0.5276, 0.9166, 0.3408], ["O", 0.6937, 0.7291, 0.4909], ["Ti", 0.8006, 0.568, 0.5772], ["Sc", 0.3758, 0.7583, 0.7334], ["O", 0.5522, 0.1579, 0.2527], ["O", 0.6332, 0.2585, 0.7055], ["O", 0.0847, 0.0358, 0.4235], ["O", 0.3867, 0.7767, 0.4496], ["Sc", 0.3117, 0.2269, 0.5755], ["Sc", 0.7729, 0.8702, 0.559], ["O", 0.1459, 0.5091, 0.595], ["O", 0.3368, 0.4278, 0.5991], ["O", 0.828, 0.862, 0.401], ["O", 0.0249, 0.277, 0.6417], ["O", 0.5409, 0.1607, 0.3571], ["O", 0.428, 0.683, 0.5531], ["O", 0.5855, 0.4754, 0.7374], ["Ti", 0.535, 0.7737, 0.4824], ["Sc", 0.9254, 0.861, 0.4673], ["Ti", 0.6427, 0.8518, 0.3634], ["Ti", 0.9733, 0.3362, 0.3744], ["O", 0.5952, 0.8707, 0.7199], ["Sc", 0.7497, 0.4725, 0.7086], ["Sc", 0.2664, 0.1852, 0.46], ["O", 0.7634, 0.8095, 0.7933], ["O", 0.651, 0.4221, 0.3242], ["O", 0.6907, 0.2538, 0.8834], ["Sc", 0.6209, 0.8873, 0.8029], ["O", 0.0592, 0.112, 0.2183], ["O", 0.6558, 0.1839, 0.4511], ["O", 0.603, 0.9656, 0.8759], ["O", 0.304, 0.3412, 0.4044], ["O", 0.8901, 0.7688, 0.5712], ["O", 0.709, 0.1316, 0.7871], ["O", 0.7697, 0.776, 0.6909], ["O", 0.6193, 0.8215, 0.6168], ["O", 0.5357, 0.1091, 0.5671], ["O", 0.2294, 0.2981, 0.7046], ["O", 0.3119, 0.0912, 0.732], ["O", 0.0723, 0.8956, 0.8113], ["Ti", 0.5828, 0.1113, 0.8377], ["O", 0.033, 0.9235, 0.706], ["O", 0.7598, 0.4965, 0.5058], ["Sc", 0.2834, 0.966, 0.7943], ["O", 0.1522, 0.5175, 0.4761], ["O", 0.1922, 0.0748, 0.6317], ["H", 0.7903, 0.7839, 0.3062], ["H", 0.7917, 0.1125, 0.2018], ["H", 0.1103, 0.0872, 0.1941], ["H", 0.1816, 0.0718, 0.3139], ["H", 0.6501, 0.2972, 0.9042], ["H", 0.3924, 0.2518, 0.8221], ["H", 0.6684, 0.0032, 0.9046], ["H", 0.2725, 0.2905, 0.8125]]}, "structure_after_r2scan": {"lattice_angstrom": [[11.0, 0.0, 0.0], [-5.5, 9.526, 0.0], [0.0, 0.0, 25.568]], "sites_fractional": [["Mo", 0.1966, 0.7531, 0.0508], ["S", 0.8628, 0.4197, 0.9898], ["S", 0.8635, 0.4199, 0.1122], ["Mo", 0.3637, 0.0858, 0.0509], ["S", 0.0295, 0.7525, 0.9897], ["S", 0.0299, 0.7528, 0.1119], ["Mo", 0.1964, 0.2531, 0.051], ["S", 0.8627, 0.9194, 0.9898], ["S", 0.8626, 0.9185, 0.112], ["Mo", 0.363, 0.586, 0.051], ["S", 0.0297, 0.2526, 0.9898], ["S", 0.03, 0.254, 0.1119], ["Mo", 0.5294, 0.9188, 0.0512], ["S", 0.1966, 0.5863, 0.9897], ["S", 0.1961, 0.5862, 0.1119], ["Mo", 0.5294, 0.4194, 0.0511], ["S", 0.1965, 0.086, 0.9899], ["S", 0.1969, 0.0857, 0.1116], ["Mo", 0.696, 0.7526, 0.0509], ["S", 0.3629, 0.4194, 0.9899], ["S", 0.3628, 0.4194, 0.1122], ["Mo", 0.8639, 0.0862, 0.0513], ["S", 0.5294, 0.7525, 0.9899], ["S", 0.5295, 0.7522, 0.1122], ["Mo", 0.6968, 0.2537, 0.0512], ["S", 0.3639, 0.9196, 0.9896], ["S", 0.3629, 0.9191, 0.1121], ["Mo", 0.8631, 0.5861, 0.051], ["S", 0.5298, 0.2532, 0.9902], ["S", 0.5296, 0.2528, 0.1122], ["Mo", 0.0293, 0.9189, 0.0508], ["S", 0.6961, 0.5859, 0.9899], ["S", 0.6962, 0.5861, 0.1121], ["Mo", 0.0295, 0.4196, 0.0507], ["S", 0.6972, 0.0866, 0.991], ["S", 0.6966, 0.0865, 0.1121], ["O", 0.7694, 0.0642, 0.2397], ["O", 0.6984, 0.0786, 0.6503], ["O", 0.8168, 0.5852, 0.6511], ["Sc", 0.9157, 0.341, 0.6033], ["Ti", 0.2322, 0.9469, 0.6788], ["Sc", 0.6907, 0.3215, 0.3872], ["Sc", 0.7895, 0.0894, 0.481], ["O", 0.9749, 0.9467, 0.3099], ["Ti", 0.5751, 0.4909, 0.4879], ["Sc", 0.0526, 0.6121, 0.7154], ["O", 0.8476, 0.2657, 0.5288], ["O", 0.8996, 0.4157, 0.4167], ["Ti", 0.487, 0.5932, 0.6097], ["Ti", 0.2362, 0.3122, 0.3398], ["O", 0.4638, 0.6715, 0.7891], ["Ti", 0.2176, 0.8812, 0.4961], ["O", 0.086, 0.7496, 0.6469], ["O", 0.9669, 0.5525, 0.5679], ["O", 0.902, 0.4044, 0.6944], ["O", 0.0329, 0.2033, 0.3217], ["Sc", 0.2945, 0.5486, 0.4215], ["O", 0.9233, 0.1613, 0.4162], ["Ti", 0.922, 0.8007, 0.772], ["Ti", 0.5574, 0.1726, 0.6389], ["O", 0.0394, 0.7393, 0.475], ["O", 0.3962, 0.4166, 0.3063], ["O", 0.2514, 0.1468, 0.316], ["Sc", 0.5852, 0.6388, 0.7407], ["O", 0.4352, 0.8984, 0.7988], ["O", 0.4183, 0.5264, 0.4798], ["Sc", 0.244, 0.4487, 0.5349], ["O", 0.6093, 0.5499, 0.577], ["O", 0.2008, 0.0174, 0.5259], ["Sc", 0.4907, 0.9839, 0.4135], ["O", 0.2772, 0.8088, 0.551], ["O", 0.4031, 0.9834, 0.6533], ["Ti", 0.9463, 0.0093, 0.376], ["O", 0.1878, 0.5477, 0.7252], ["O", 0.4506, 0.2555, 0.6401], ["Ti", 0.1699, 0.6755, 0.6004], ["Sc", 0.7905, 0.1939, 0.7183], ["Ti", 0.7287, 0.9282, 0.6746], ["O", 0.6763, 0.7148, 0.3139], ["O", 0.2038, 0.2542, 0.5185], ["Sc", 0.2106, 0.4307, 0.6685], ["Sc", 0.9706, 0.5172, 0.4865], ["Ti", 0.9294, 0.0632, 0.2731], ["O", 0.8867, 0.9479, 0.6267], ["O", 0.4376, 0.5747, 0.6805], ["O", 0.8948, 0.6215, 0.7558], ["O", 0.8688, 0.0546, 0.7197], ["O", 0.4674, 0.297, 0.5116], ["Sc", 0.6412, 0.0799, 0.2999], ["O", 0.6404, 0.9153, 0.432], ["Sc", 0.4769, 0.8836, 0.5921], ["Ti", 0.9088, 0.7885, 0.6498], ["O", 0.3276, 0.9969, 0.4448], ["Sc", 0.3958, 0.2771, 0.7198], ["O", 0.1579, 0.4385, 0.363], ["O", 0.618, 0.9116, 0.5284], ["O", 0.7161, 0.3407, 0.6018], ["O", 0.6131, 0.4604, 0.4226], ["O", 0.4988, 0.6498, 0.3897], ["Sc", 0.4662, 0.2217, 0.2996], ["Sc", 0.6406, 0.2507, 0.5231], ["O", 0.8057, 0.2606, 0.3356], ["O", 0.3166, 0.7236, 0.6428], ["O", 0.7817, 0.9946, 0.331], ["O", 0.2156, 0.8039, 0.7352], ["Sc", 0.0467, 0.108, 0.6759], ["O", 0.8855, 0.9813, 0.5071], ["O", 0.3579, 0.2946, 0.8049], ["O", 0.4211, 0.1116, 0.8379], ["Sc", 0.5682, 0.5267, 0.3508], ["O", 0.5158, 0.8943, 0.343], ["O", 0.6846, 0.7077, 0.492], ["Ti", 0.7893, 0.5453, 0.5796], ["Sc", 0.3686, 0.7391, 0.735], ["O", 0.5363, 0.1353, 0.2549], ["O", 0.6258, 0.2377, 0.7074], ["O", 0.073, 0.0148, 0.4248], ["O", 0.3778, 0.7562, 0.4515], ["Sc", 0.3037, 0.2072, 0.5774], ["Sc", 0.763, 0.8494, 0.5613], ["O", 0.1353, 0.4878, 0.5977], ["O", 0.3271, 0.4072, 0.6017], ["O", 0.818, 0.8403, 0.4011], ["O", 0.0141, 0.2552, 0.6441], ["O", 0.5267, 0.1379, 0.3592], ["O", 0.419, 0.6618, 0.5552], ["O", 0.5752, 0.4543, 0.7375], ["Ti", 0.527, 0.7532, 0.483], ["Sc", 0.9141, 0.8404, 0.4681], ["Ti", 0.6323, 0.8312, 0.365], ["Ti", 0.9599, 0.3144, 0.3756], ["O", 0.5864, 0.8531, 0.7218], ["Sc", 0.7413, 0.4518, 0.7111], ["Sc", 0.2556, 0.1647, 0.4616], ["O", 0.756, 0.7902, 0.7941], ["O", 0.6347, 0.3986, 0.3261], ["O", 0.6891, 0.2394, 0.8813], ["Sc", 0.616, 0.8686, 0.8044], ["O", 0.0375, 0.0999, 0.216], ["O", 0.6436, 0.1615, 0.453], ["O", 0.6016, 0.95, 0.8776], ["O", 0.2936, 0.3186, 0.4054], ["O", 0.8791, 0.7473, 0.5736], ["O", 0.7005, 0.1087, 0.7877], ["O", 0.7559, 0.7541, 0.6906], ["O", 0.6085, 0.8028, 0.6185], ["O", 0.5266, 0.0878, 0.5692], ["O", 0.2197, 0.2764, 0.7065], ["O", 0.3014, 0.0689, 0.7349], ["O", 0.0652, 0.8769, 0.8146], ["Ti", 0.5746, 0.0904, 0.8383], ["O", 0.0216, 0.8997, 0.7085], ["O", 0.7492, 0.4755, 0.508], ["Sc", 0.2754, 0.9443, 0.7974], ["O", 0.1432, 0.4996, 0.4791], ["O", 0.1835, 0.0536, 0.6344], ["H", 0.7754, 0.7626, 0.3053], ["H", 0.7709, 0.0921, 0.2039], ["H", 0.1028, 0.086, 0.1954], ["H", 0.1662, 0.056, 0.3114], ["H", 0.6473, 0.2835, 0.9012], ["H", 0.382, 0.2301, 0.8244], ["H", 0.6742, 0.9963, 0.9037], ["H", 0.263, 0.2685, 0.8138]]}, "definitions": "The barrier for holes is the channel's valence edge less the insulator's, and that for electrons is the insulator's conduction edge less the channel's. By our own rule, the glass's valence edge passes over one filled level for every 20 anions, which in oxides usually puts it 0.2 to 0.7 eV under the highest, and with nitrogen can put it further. Its conduction edge passes over up to as many empty levels that are spread over fewer than ten atoms.", "run_times": ["r²SCAN and HSE06 on the channel in our DFT code, 2 runs (3 to 12 atoms): 8 to 30 s each on 16 vCPUs (AMD EPYC, Intel Xeon).", "melt, quench and vibrations of the glass with PET-MAD, 6 runs (108 atoms): 1,281 to 2,616 s each on 4 vCPUs (AMD EPYC, Intel Xeon).", "r²SCAN relaxation of the glass in our DFT code, 6 runs (108 atoms): 129 to 663 s each on 16 vCPUs (AMD EPYC, Intel Xeon).", "levels of the glass in our DFT code, once with HSE06 and twice with dielectric-dependent PBE0, 6 runs (108 atoms): 391 to 522 s each on 16 vCPUs (AMD EPYC, Intel Xeon).", "melt and quench of the film with PET-MAD, 16 runs (128 atoms): 1,856 to 2,106 s each on 4 vCPUs (AMD EPYC).", "relaxation of the sheet on the film with PET-MAD and D3, 16 runs (164 atoms): 491 to 1,086 s each on 4 vCPUs (AMD EPYC).", "r²SCAN+rVV10 relaxation of the stack in our DFT code, 16 runs (164 atoms): 78 to 210 s each on 16 vCPUs (AMD EPYC, Intel Xeon)."]}